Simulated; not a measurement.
{"formula": "LaMgSi2", "space_group": "I4_1/amd", "property": "Raman spectrum", "method": {"name": "harmonic modes at Γ, from force constants by perturbation theory in r²SCAN", "program": "The DFT code, with our own scripts for the modes and their symmetries", "known_error": "In our tests on 8 metals, half of 23 measured Raman lines were met within 2.1%, but three were 13 to 15% off."}, "notes": ["Only a few kinds of bond are examined in naming a mode's motion, so it may also stretch others.", "The lines' areas aren't calculated.", "The k-points can move a metal's low modes far: in our tests a denser mesh raised one by half in one metal, and made a large imaginary one real in another."], "caution": "Some of these results are doubtful; see the notes after them.", "structure": {"origin_choice": 2, "cell": {"a": 4.331, "c": 36.938}, "sites": [["La", "8e", 0, 0.25, 0.2982], ["Mg", "8e", 0, 0.25, 0.125], ["Si", "8e", 0, 0.25, 0.7641], ["Si", "8e", 0, 0.25, 0.8271]], "relaxed_in": "r²SCAN", "starting_structure": "a calculated one from the Materials Project"}, "values": {"lines_allowed_by_symmetry": 16, "strongest_line_cm-1": null, "strongest_line_percent_of_area": null, "strongest_line_efficiency_1e-9_per_cm_per_sr": null, "total_efficiency_1e-9_per_cm_per_sr": null, "lines": [{"frequency_cm-1": 70, "symmetry": "Eg", "kinetic_energy_and_motion": "La 66%, Mg 19%, Si 15%"}, {"frequency_cm-1": 98, "symmetry": "Eg", "kinetic_energy_and_motion": "La 91%"}, {"frequency_cm-1": 108, "symmetry": "B1g", "kinetic_energy_and_motion": "La 87%"}, {"frequency_cm-1": 118, "symmetry": "A1g", "kinetic_energy_and_motion": "La 99%"}, {"frequency_cm-1": 135, "symmetry": "Eg", "kinetic_energy_and_motion": "Si 82%"}, {"frequency_cm-1": 147, "symmetry": "Eg", "kinetic_energy_and_motion": "Mg 45%, Si 28%, La 27%"}, {"frequency_cm-1": 196, "symmetry": "B1g", "kinetic_energy_and_motion": "Mg 47%, Si 42%"}, {"frequency_cm-1": 210, "symmetry": "A1g", "kinetic_energy_and_motion": "Mg 100%"}, {"frequency_cm-1": 213, "symmetry": "Eg", "kinetic_energy_and_motion": "Mg 51%, Si 47%"}, {"frequency_cm-1": 223, "symmetry": "Eg", "kinetic_energy_and_motion": "Si 93%"}, {"frequency_cm-1": 267, "symmetry": "A1g", "kinetic_energy_and_motion": "Si 100%"}, {"frequency_cm-1": 303, "symmetry": "B1g", "kinetic_energy_and_motion": "Si 56%, Mg 42%"}, {"frequency_cm-1": 314, "symmetry": "Eg", "kinetic_energy_and_motion": "Mg 72%, Si 28%"}, {"frequency_cm-1": 392, "symmetry": "Eg", "kinetic_energy_and_motion": "Si 99%; stretches Si–Si"}, {"frequency_cm-1": 445, "symmetry": "B1g", "kinetic_energy_and_motion": "Si 99%; stretches Si–Si"}, {"frequency_cm-1": 451, "symmetry": "A1g", "kinetic_energy_and_motion": "Si 100%; stretches Si–Si"}], "optical_modes_by_where_symmetry_allows_them": {"Raman": "4A1g + 4B1g + 8Eg", "infrared": "3A2u + 7Eu", "neither Raman nor infrared": "4B2u"}}, "ground_state": {"method": "r²SCAN", "program": "dft", "energy_above_hull_meV_per_atom": 0, "magnetic_order": "none"}, "notes_on_the_results": {"notes": ["In r²SCAN the crystal has no gap, so any laser would be in resonance.", "A separate calculation of its harmonic spectrum, by frozen waves, found no imaginary mode at its own wavevectors."]}, "run_times": {"this_property": ["r²SCAN DFPT Γ-point phonons with their ground state (16 atoms, 256 k-points): 21 min on 16 vCPUs (AMD EPYC)."]}}